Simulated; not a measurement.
{"material": "amorphous Zr₇₃Hf₂₇ oxynitride with 49% N", "family": "amorphous high-κ oxides", "design": {"base": "Zr", "second": "Hf", "second_percent": 27, "third": null, "third_percent": 0, "fourth": null, "fourth_percent": 0, "nitrogen": 49}, "nominal_atomic_percent": {"Hf": 10.36, "N": 30.2, "O": 31.43, "Zr": 28.01}, "method": "One cell of this glass, which learned potentials quenched from the melt and DFT then relaxed. One cell's values scatter about the glass's. Springs kept the hot anions from pairing. So fast a quench leaves more disorder than a real glass has, and the composition may really crystallise or unmix. VASP then calculated the cells in r²SCAN+rVV10 at one k-point, without spin. A cell counts as relaxed if no force is over 0.15 eV/Å. A learned potential proposes how the ions follow a strain or a field, and directions in which it slides are pinned. That can leave one cell's modulus a fifth too high. The moduli are Voigt's averages, an upper bound. Neighbours are counted within 1.32 times the cation's usual distance to its three nearest anions, and their means are over the cations. The mean bond length averages each kind of bond's median. The formation energy is from the elements' crystals and molecules, whose runs had their own cutoff and k-meshes, with no correction. The electrons' responses are plain r²SCAN's. The spectrum is of independent electrons on a finer mesh, with the empty bands raised by HSE06's shift. Tauc's line is fitted where α is 30,000 to 200,000 per cm, and no gap is given where it ends well below the cells' lowest transitions. The index is at 633 nm, from ε∞ in a finite field, with that spectrum's dispersion.", "check_against_measurements": {"summary": "Against measurements on dense films and bulk glasses of oxides and oxynitrides, this method's mean error, and its root-mean-square error in a change, were: density 1% low and 5% (45 cases); Young's modulus 18% low and 21% (29 cases); index 1% high and 3% (34 cases); dielectric constant κ 3% low and 37% (76 cases); Tauc gap 13% low and 23% (31 cases, and 1 with no value). Over amorphous materials of all sorts, they were 1% high and 2% for 50 bond lengths, and 1% high and 13% for 53 coordination numbers. No formation energy or thermal conductivity was compared.", "properties": {"density": {"bar": "met", "least_change_taken_as_resolved": "12%"}, "Young's modulus": {"bar": "missed, with an error in a change of 21% (23% among films), against a bar of 11% and 64% for predicting no change", "least_change_taken_as_resolved": "26%"}, "refractive index": {"bar": "missed, with an error in a change of 4.1% among films, against a bar of 3.5% and 19% for predicting no change", "least_change_taken_as_resolved": "7%"}, "dielectric constant κ": {"bar": "missed, with an error in a change of 37% (45% among films), against a bar of 15% and 90% for predicting no change", "least_change_taken_as_resolved": "57%"}, "Tauc gap": {"bar": "missed, with an error in a change of 23%, against a bar of 9% and 39% for predicting no change", "least_change_taken_as_resolved": "26%"}, "mean bond length": {"bar": "missed, with an error in a change of 2.7% among films, against a bar of 2% and 22% for predicting no change", "least_change_taken_as_resolved": "4%"}, "mean coordination number": {"bar": "missed, with an error in a change of 13% (15% among films), against a bar of 10% and 69% for predicting no change", "least_change_taken_as_resolved": "17%"}}}, "known_limit": "In the comparison with measurements, five of nine films with much La or Zr had a calculated κ of 1.6 to 1.8 times the measured one, though two of LaLuO₃ had a third too little. So a rise in κ that comes from adding either may not be real.", "atoms_in_the_cell": {"Hf": 10, "N": 30, "O": 31, "Zr": 28}, "density_g_per_cm3": 6.766, "youngs_modulus_gpa": 153.434, "mean_coordination": 6.026, "mean_bond_length_angstrom": 2.145, "formation_energy_ev_per_atom": -2.638, "static_dielectric_constant": 30.911, "refractive_index": 2.598, "tauc_gap_ev": 3.017, "bulk_modulus_gpa": 127.716, "shear_modulus_gpa": 59.024, "electronic_dielectric_constant": 6.247, "hse06_gap_between_levels_at_gamma_ev": 2.94, "failures": [], "structure_from_the_learned_potential": {"cubic_cell_side_angstrom": 10.914, "positions_angstrom": {"Hf": [[8.26, 6.633, 4.148], [6.225, 10.798, 0.571], [5.728, 0.652, 5.884], [8.177, 10.697, 3.156], [0.594, 9.228, 1.123], [3.823, 4.159, 7.519], [9.685, 1.113, 0.867], [9.21, 7.743, 9.117], [6.465, 4.261, 5.355], [0.457, 10.338, 8.223]], "N": [[5.981, 3.749, 1.021], [2.346, 8.408, 0.026], [4.437, 10.308, 7.511], [9.695, 5.971, 2.993], [10.035, 8.986, 7.544], [10.449, 6.303, 8.39], [4.533, 8.086, 5.689], [9.546, 10.879, 4.797], [7.721, 1.199, 1.555], [1.964, 7.467, 5.286], [1.696, 0.169, 1.647], [1.784, 2.116, 4.391], [9.919, 10.362, 1.999], [7.525, 4.404, 3.565], [1.87, 8.441, 8.109], [0.533, 2.408, 10.662], [8.448, 3.346, 9.291], [4.638, 6.256, 0.537], [10.604, 8.264, 10.442], [9.73, 0.354, 9.747], [2.073, 0.156, 9.388], [7.092, 1.434, 4.498], [5.561, 4.234, 9.045], [0.926, 4.398, 3.048], [9.827, 7.652, 5.17], [7.789, 6.188, 9.484], [3.354, 5.72, 3.063], [7.203, 9.271, 10.576], [4.917, 2.288, 6.939], [5.006, 3.803, 3.888]], "O": [[4.22, 10.622, 0.359], [7.595, 8.746, 7.891], [1.767, 0.014, 6.741], [3.69, 2.337, 9.588], [7.612, 3.297, 6.754], [4.306, 1.595, 2.477], [5.066, 5.36, 6.409], [4.413, 10.58, 4.625], [2.079, 2.852, 7.427], [1.129, 7.832, 2.399], [2.95, 5.197, 8.999], [10.353, 3.675, 7.424], [7.426, 0.697, 7.257], [10.314, 1.066, 7.304], [4.07, 8.592, 2.648], [6.118, 10.249, 2.559], [6.033, 6.71, 3.963], [10.514, 2.13, 2.408], [2.769, 4.529, 5.663], [9.964, 2.951, 4.894], [7.179, 6.282, 1.23], [7.824, 8.667, 3.718], [0.251, 5.431, 5.68], [6.583, 0.964, 9.768], [1.595, 5.793, 0.411], [1.971, 10.119, 4.05], [6.671, 9.655, 5.697], [9.465, 4.075, 0.977], [4.931, 7.982, 9.13], [7.866, 5.766, 6.039], [2.763, 3.342, 1.126]], "Zr": [[7.976, 10.559, 8.996], [5.606, 5.389, 2.361], [0.546, 0.66, 3.618], [0.354, 7.301, 6.66], [2.97, 3.433, 3.305], [5.581, 8.629, 7.309], [3.04, 7.123, 1.562], [1.26, 7.03, 9.686], [6.346, 7.307, 10.537], [2.803, 9.348, 5.796], [8.82, 9.21, 5.892], [10.271, 2.353, 8.969], [8.854, 1.634, 5.881], [8.799, 4.938, 7.785], [3.162, 1.172, 7.843], [7.718, 4.532, 0.028], [3.5, 10.616, 2.631], [0.923, 3.51, 5.811], [6.174, 2.422, 2.746], [5.703, 8.762, 4.017], [6.505, 2.586, 8.472], [9.494, 3.941, 3.106], [2.379, 1.435, 0.084], [3.32, 9.347, 9.466], [0.759, 4.105, 1.03], [4.203, 4.361, 10.541], [0.602, 6.358, 3.766], [3.706, 6.263, 5.009]]}}, "structure_relaxed_by_dft": {"cubic_cell_side_angstrom": 10.886, "positions_angstrom": {"Hf": [[8.282, 6.608, 3.958], [6.132, 0.035, 0.66], [5.699, 0.644, 5.925], [8.132, 10.656, 3.157], [0.565, 9.286, 1.054], [3.735, 4.141, 7.529], [9.619, 1.201, 0.847], [9.279, 7.688, 9.028], [6.458, 4.442, 5.389], [0.446, 10.135, 8.31]], "N": [[5.927, 3.799, 1.022], [2.344, 8.352, 10.842], [4.458, 10.288, 7.551], [9.719, 5.901, 2.83], [10.073, 8.817, 7.4], [10.489, 6.168, 8.361], [4.496, 8.054, 5.703], [9.483, 10.812, 4.793], [7.689, 1.289, 1.625], [1.949, 7.389, 5.225], [1.702, 0.161, 1.666], [1.906, 2.034, 4.389], [9.876, 10.407, 1.983], [7.577, 4.351, 3.601], [1.954, 8.381, 8.002], [0.554, 2.421, 10.594], [8.444, 3.336, 9.251], [4.654, 6.301, 0.545], [10.68, 8.495, 10.167], [9.668, 0.372, 9.76], [2.062, 0.148, 9.373], [7.087, 1.373, 4.532], [5.519, 4.267, 9.013], [0.956, 4.335, 3.102], [9.864, 7.604, 4.98], [7.814, 6.2, 9.546], [3.32, 5.718, 3.017], [7.091, 9.37, 10.689], [4.827, 2.278, 6.945], [5.016, 3.883, 3.935]], "O": [[4.146, 10.669, 0.355], [7.615, 8.747, 7.97], [1.719, 10.859, 6.766], [3.594, 2.446, 9.517], [7.516, 3.338, 6.711], [4.356, 1.632, 2.525], [4.992, 5.379, 6.477], [4.373, 10.532, 4.698], [1.945, 2.862, 7.432], [1.073, 7.857, 2.306], [2.874, 5.306, 8.951], [10.139, 3.443, 7.169], [7.353, 0.736, 7.302], [10.228, 0.867, 7.325], [4.026, 8.612, 2.667], [6.048, 10.259, 2.603], [5.996, 6.644, 4.036], [10.66, 2.154, 2.286], [2.742, 4.506, 5.651], [10.081, 2.637, 4.718], [7.189, 6.335, 1.367], [7.765, 8.626, 3.645], [0.138, 5.331, 5.58], [6.533, 1.038, 9.804], [1.586, 5.777, 0.415], [1.9, 10.086, 4.102], [6.67, 9.587, 5.706], [9.405, 3.937, 0.969], [4.964, 7.98, 9.153], [7.889, 5.854, 6.024], [2.762, 3.326, 1.14]], "Zr": [[7.885, 10.545, 9.057], [5.557, 5.425, 2.338], [0.493, 0.679, 3.648], [0.344, 7.167, 6.542], [3.024, 3.389, 3.31], [5.585, 8.585, 7.315], [3.015, 7.161, 1.545], [1.443, 6.929, 9.523], [6.386, 7.358, 10.593], [2.752, 9.279, 5.849], [8.831, 9.118, 5.819], [10.3, 2.282, 8.885], [8.854, 1.634, 5.941], [8.795, 4.89, 7.736], [3.066, 1.161, 7.788], [7.707, 4.523, 0.028], [3.46, 10.648, 2.748], [0.928, 3.449, 5.695], [6.249, 2.484, 2.876], [5.658, 8.733, 4.031], [6.438, 2.594, 8.44], [9.537, 3.864, 3.081], [2.389, 1.426, 0.09], [3.41, 9.386, 9.51], [0.774, 4.07, 1.039], [4.222, 4.365, 10.547], [0.635, 6.353, 3.673], [3.716, 6.225, 4.983]]}}, "run_times": ["melt and quench on the learned potential PET-MAD-S 1.6 (with VASP's single points, to correct its pressure), 6 runs (99 to 102 atoms): 6,578 to 12,658 s each on 4 vCPUs (AMD EPYC).", "r²SCAN+rVV10 relaxation in VASP, 6 runs (99 to 102 atoms): 393 to 1,436 s each on 16 vCPUs (AMD EPYC, Intel Xeon).", "r²SCAN response to a field in VASP, 4 runs (99 atoms): 1,795 to 3,531 s each on 16 vCPUs (AMD EPYC, Intel Xeon).", "r²SCAN+rVV10 force constants in VASP, 4 runs (99 atoms): 478 to 1,552 s each on 16 vCPUs (AMD EPYC, Intel Xeon).", "r²SCAN+rVV10 elastic constants in VASP, 6 runs (99 to 102 atoms): 766 to 1,424 s each on 16 vCPUs (AMD EPYC, Intel Xeon).", "HSE06 levels in VASP, 4 runs (99 atoms): 187 to 351 s each on 16 vCPUs (AMD EPYC, Intel Xeon).", "r²SCAN optical spectrum in VASP, 4 runs (99 atoms): 630 to 1,119 s each on 16 vCPUs (AMD EPYC, Intel Xeon)."]}